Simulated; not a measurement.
{"material": "Hf0.5Zr0.5O2 with Ga on 12.5% of the cation sites and Nb on 12.5% of the cation sites, stress-free", "series": ["Hf0.5Zr0.5O2 with 4 X on cation sites and 4 Nb on cation sites, in a cell of 32 formula units, stress-free: the element X changes", "Hf0.5Zr0.5O2 with n Ga on cation sites and n Nb on cation sites, in a cell of 32 formula units, stress-free: the number n changes", "Fluorite oxides with 4 Ga on cation sites and 4 Nb on cation sites, in a cell of 32 formula units, stress-free: the host changes"], "method": "Plane-wave PAW DFT in our DFT code, with static nuclei, in a neutral periodic cell of 32 formula units, Hf12Zr12Ga4Nb4O64. Structures were searched with the learned potential PET-MAD, which also proposed the steps, and relaxed on r²SCAN+rVV10's forces at the k-point (¼, ¼, ¼). Values in r²SCAN, PBEsol and LDA are each relaxed again in that functional, on its own lattice, and HSE06's are single points on the r²SCAN+rVV10 structures. Energies, gaps and charges are taken on four k-points that include Γ, after a search for lower electronic states, which also tries spin in the main method, and in the others if the gap is narrow. A gap is between the last filled and the first empty level there, a defect's included. The smooth cutoff is centred at 570 eV, or 510 eV in HSE06. The cell's edges are free and its angles held. The polar phase's long axis is a, its polar and spacer layers alternate along b, and its polar axis is c. Space groups are those of the pure oxides. The starting state was tested for a plateau by relaxing its atoms further, towards 0.001 eV/Å, and then its cell if they moved, and any fall of over 0.5 meV per formula unit was kept. The reversed states and any minimum on a route weren't tested so. The cations are in one fixed quasi-random arrangement. Coordinations are Hoppe's effective ones, with their weighted bond lengths. The dopants' and vacancies' sites aren't searched again in the reversed state, so it can differ in energy. Uniform reversal is a climbing elastic band on which the rows of anions along c are held in step, as is the ions' net shift along a and b. The atoms are otherwise free. A barrier is its top over the starting state. That top wasn't tested for a second unstable direction, so a lower way may lie beside it. The polarisation is half the charge that a reversal moves along c, by Berry phases. Those phases, and the images' and the reversed state's energies, are at (¼, ¼, ¼). The steepest slope is the field along c at which the band's own path would run downhill throughout. Nothing is relaxed in a field, so it only estimates the intrinsic coercive field. Real films switch by nuclei and moving walls, at lower fields. The free path holds no atoms, and its barrier depends on the cell's size. It was searched with PET-MAD, on which its way between the saddles rests. The other methods have only the saddle that is highest in the main one.", "known_errors": ["The checks against measurements give mean differences, for r²SCAN+rVV10 unless another method is named. Our marks were set beforehand. A value's is in brackets, and changes between compositions or stresses have to be within 50% of their size, with 80% going the right way.", "The polarisation by the tetragonal route, against spontaneous ones inferred from Y-doped HfO2 films: 12% off on 3 values (mark 20%). This met our marks.", "That polarisation, against √3 times the remanent one of (111) HfO2 films with Ce, Y or Zr: 2.1 times as large on 5 values (mark 20%); the changes are 46% off; 2 of 2 go the right way. This missed our marks. A remanent value counts only the part of a film that is polar and switches.", "The steepest slope of a uniform reversal's energy against its polarisation, on the route where it's least, against the coercive fields along c of (111) HfO2 films with Ce, Y or Zr: 7.7 times as large on 5 values (mark 50%). This missed our marks. Films switch by nuclei and moving walls.", "Barriers have no measured values. Other dopants weren't checked, nor the effects of vacancies or strain.", "VASP's r²SCAN+rVV10 differs by 4% on 22 barriers (of 74 meV per formula unit on average).", "In undoped crystals, on 24 barriers (of 106 meV per formula unit on average), the differences from the RPA are 5% for r²SCAN+rVV10, 7% for r²SCAN, 5% for PBEsol, 9% for LDA and 12% for HSE06.", "The free path is searched twice, the second time harder, and the lower sound one is kept. ", "Our DFT code warns that the Berry phases' mesh is coarse, but 2×2×4 k-points changed 15 polarisations by 0.3% at most.", "Another quasi-random arrangement of the dopants changed 48 uniform barriers by 11% on average, and 37 meV per formula unit at most."], "doubts": ["Some of these results are doubtful; see the notes after them."], "starting_state": {"r²SCAN+rVV10": {"a_b_c_A": [5.274, 4.979, 5.026], "volume_per_cation_site_A3": 33.0, "by_element": {"Ga": {"coordination": 5.3, "bond_A": 2.002, "bader_charge_e": 2.02}, "Hf": {"coordination": 6.5, "bond_A": 2.116, "bader_charge_e": 2.73}, "Zr": {"coordination": 6.4, "bond_A": 2.127, "bader_charge_e": 2.69}, "Nb": {"coordination": 6.1, "bond_A": 2.026, "bader_charge_e": 2.88}, "O": {"coordination": 3.2, "bond_A": 2.094, "bader_charge_e": -1.32}}, "mean_anion_shifts_from_fluorite_A": {"tetragonal_along_a": 0.399, "polar_along_c": 0.231, "antipolar_along_c": 0.262}}, "gap_eV": {"r²SCAN+rVV10": 3.41, "HSE06": 4.54}}, "uniform_reversal": {"by the tetragonal structure": {"motion": "The threefold oxygens go back through their fluorite sites, and the same layers end polar.", "barrier_meV_per_formula_unit": {"r²SCAN+rVV10": 15.2, "HSE06": 10.1}, "HSE06_along_the_band": {"about": "The r²SCAN+rVV10 top is image 3, where the start is 0. HSE06 was run on each inner image whose r²SCAN+rVV10 energy over the start is positive and exceeds 80% of HSE06's at that top, and its highest counts as its top. Its own path wasn't relaxed.", "energy_by_image_meV_per_formula_unit": {"2": 6.9, "3": 10.1}}, "polarisation_uC_per_cm2": {"r²SCAN+rVV10": 34.5, "PBEsol": 35.8, "LDA": 44.2}, "steepest_slope_as_a_field_there_and_back_MV_per_cm": {"r²SCAN+rVV10": [5.5, 23.7], "PBEsol": [5.8, 18.7], "LDA": [6.8, 10.2]}, "reversed_state's_energy_meV_per_formula_unit": {"r²SCAN+rVV10": -13.1, "PBEsol": -9.7, "LDA": -6.7}, "r²SCAN+rVV10": {"tetragonal_minimum": "a distorted one, in which only 50% of the Hf and Zr that could have eight bonds keep them", "anions'_mean_travel_against_the_cations_A": 0.362, "effective_charge_of_an_anion_over_that_travel_e": -1.96, "images": {"charge_switched_uC_per_cm2": [0.0, 8.2, 15.6, 22.0, 32.9, 37.3, 38.0, 43.1, 48.7, 54.1, 59.3, 64.2, 69.0], "energy_meV_per_formula_unit": [0.0, 5.3, 13.1, 15.3, 6.2, -7.9, -14.8, -12.8, -9.2, -7.7, -8.9, -11.6, -13.1], "largest_force_left_eV_per_A": 0.03}}, "top": {"r²SCAN+rVV10": {"a_b_c_A": [5.281, 5.015, 5.021], "volume_per_cation_site_A3": 33.24, "by_element": {"Ga": {"coordination": 4.2, "bond_A": 1.922, "bader_charge_e": 2.0}, "Hf": {"coordination": 6.0, "bond_A": 2.103, "bader_charge_e": 2.73}, "Zr": {"coordination": 6.1, "bond_A": 2.115, "bader_charge_e": 2.69}, "Nb": {"coordination": 5.4, "bond_A": 1.992, "bader_charge_e": 2.87}, "O": {"coordination": 2.8, "bond_A": 2.067, "bader_charge_e": -1.32}}, "mean_anion_shifts_from_fluorite_A": {"tetragonal_along_a": 0.384, "polar_along_c": 0.113, "antipolar_along_c": 0.124}}, "gap_eV": {"r²SCAN+rVV10": 3.52, "HSE06": 4.63}}}, "with the layers changing roles": {"motion": "The spacer layers turn polar as the polar ones turn into spacers. Halfway is the Pbcn structure, or the tetragonal one where the antipolar shift vanishes.", "barrier_meV_per_formula_unit": {"r²SCAN+rVV10": 34.6, "PBEsol": 38.6}, "HSE06_along_the_band": {"about": "The r²SCAN+rVV10 top is image 9, where the start is 0. HSE06 was run on each inner image whose r²SCAN+rVV10 energy over the start is positive and exceeds 80% of HSE06's at that top, and its highest counts as its top. Its own path wasn't relaxed.", "energy_by_image_meV_per_formula_unit": {"1": -1.9, "2": -0.4, "3": -5.3, "4": -15.5, "5": -24.5, "6": -29.6, "7": -23.3, "8": -10.0, "9": 2.3, "10": 8.1, "11": 7.3, "the band's end": 11.1}}, "another_way": "In r²SCAN+rVV10 this band keeps an antipolar shift halfway, as the Pbcn structure does. A second band to the same state, begun by the tetragonal structure, has a barrier of 26.4 meV per formula unit. So this route's other values aren't for the lowest way to that state.", "polarisation_uC_per_cm2": {"r²SCAN+rVV10": 42.3, "r²SCAN": 31.1, "PBEsol": 43.9, "LDA": 48.3}, "steepest_slope_as_a_field_there_and_back_MV_per_cm": {"r²SCAN+rVV10": [6.0, 5.6], "r²SCAN": [7.9, 2.7], "PBEsol": [6.9, 6.1]}, "reversed_state's_energy_meV_per_formula_unit": {"r²SCAN+rVV10": 11.8, "r²SCAN": 10.4, "PBEsol": 11.6, "LDA": 12.4}, "no_field": "In LDA the band takes another way, or is too irregular for one.", "antipolar_shift_near_halfway_A": {"r²SCAN+rVV10": 0.35, "r²SCAN": 0.37, "PBEsol": 0.34, "LDA": -0.02}, "r²SCAN+rVV10": {"anions'_mean_travel_against_the_cations_A": 0.447, "effective_charge_of_an_anion_over_that_travel_e": -1.95, "images": {"charge_switched_uC_per_cm2": [0.0, 9.4, 19.3, 28.2, 35.2, 39.7, 41.0, 43.8, 48.7, 54.5, 64.2, 74.6, 84.5], "energy_meV_per_formula_unit": [0.0, 6.0, 18.2, 25.8, 26.9, 25.3, 26.0, 26.3, 31.8, 34.8, 28.7, 17.1, 11.8], "largest_force_left_eV_per_A": 0.04}}, "top": {"r²SCAN+rVV10": {"a_b_c_A": [5.488, 4.959, 5.067], "volume_per_cation_site_A3": 34.47, "by_element": {"Ga": {"coordination": 5.4, "bond_A": 1.991, "bader_charge_e": 2.03}, "Hf": {"coordination": 5.7, "bond_A": 2.076, "bader_charge_e": 2.73}, "Zr": {"coordination": 5.7, "bond_A": 2.093, "bader_charge_e": 2.69}, "Nb": {"coordination": 5.4, "bond_A": 1.977, "bader_charge_e": 2.89}, "O": {"coordination": 2.8, "bond_A": 2.056, "bader_charge_e": -1.32}}, "mean_anion_shifts_from_fluorite_A": {"tetragonal_along_a": 0.494, "polar_along_c": -0.065, "antipolar_along_c": 0.298}}, "gap_eV": {"r²SCAN+rVV10": 3.77, "HSE06": 4.87}}}, "across the cation planes": {"motion": "The threefold oxygens go on through a plane of cations, by the Pbcm structure. That moves charge the opposite way to the other two routes.", "no_band_to_a_reversed_state": "In r²SCAN+rVV10 the reversed state relaxed to a structure nearer to the tetragonal phase. It ended 0.30 Å rms from the pure tetragonal phase, with 0 atoms over 0.7 Å from its sites, and 16% of the way to the polar phase."}}, "easiest_uniform_route": {"r²SCAN+rVV10": "by the tetragonal structure", "note": "r²SCAN+rVV10 counts the second band with the layers changing roles. The other methods have only the first bands."}, "lowest_free_path_found": {"search": "PET-MAD relaxed 12 paths, towards 2 reversed states. The one that was kept, by its r²SCAN+rVV10 top, began as the route by the tetragonal structure, taken as a moving front. It has 1 high summit in PET-MAD, of which r²SCAN+rVV10 refined 1. No path began from the second, lower band with the layers changing roles, which might have led to a lower one.", "barrier_meV_per_formula_unit": {"r²SCAN+rVV10": 5.2, "r²SCAN": 2.8, "PBEsol": 6.3, "LDA": 9.5}, "r²SCAN+rVV10": {"barrier_eV_per_cell": 0.17, "barrier_over_the_lowest_uniform_one": 0.34, "rows_of_oxygen_at_the_top": {"under a fifth of the way": 4, "on their way": 4, "over four fifths of the way": 0}}, "top": {"r²SCAN+rVV10": {"a_b_c_A": [5.287, 5.007, 5.035], "volume_per_cation_site_A3": 33.32, "by_element": {"Ga": {"coordination": 4.4, "bond_A": 1.93, "bader_charge_e": 2.0}, "Hf": {"coordination": 6.0, "bond_A": 2.1, "bader_charge_e": 2.73}, "Zr": {"coordination": 6.2, "bond_A": 2.119, "bader_charge_e": 2.69}, "Nb": {"coordination": 5.8, "bond_A": 2.007, "bader_charge_e": 2.88}, "O": {"coordination": 2.9, "bond_A": 2.07, "bader_charge_e": -1.32}}, "mean_anion_shifts_from_fluorite_A": {"tetragonal_along_a": 0.393, "polar_along_c": 0.112, "antipolar_along_c": 0.148}}, "gap_eV": {"r²SCAN+rVV10": 3.68, "HSE06": 4.81}}}, "changes": {"from": "Hf0.5Zr0.5O2, stress-free", "the barrier to uniform reversal by the tetragonal structure, in meV per formula unit": {"r²SCAN+rVV10": -47.0, "HSE06": -49.3, "methods_agree_on_the_sign": "yes among these, but there is no value in r²SCAN"}, "the barrier to uniform reversal with the layers changing roles, in meV per formula unit": {"r²SCAN+rVV10": -63.7, "PBEsol": -58.7, "methods_agree_on_the_sign": "yes among these, but there is no value in LDA"}, "the barrier on the lowest free path found, in meV per formula unit": {"r²SCAN+rVV10": -51.6, "r²SCAN": -58.6, "PBEsol": -50.0, "LDA": -46.4, "methods_agree_on_the_sign": "yes", "note": "The two paths lead to different reversed states, by different routes, which the methods can rank differently."}, "the polarisation that reverses by the tetragonal structure, in μC/cm²": {"r²SCAN+rVV10": -19.3, "PBEsol": -18.7, "LDA": -12.5, "methods_agree_on_the_sign": "yes among these, but there is no value in r²SCAN"}}, "r²SCAN+rVV10_structure_at_the_top_by_the_tetragonal_structure": {"cell_A": [[10.563, 0.0, 0.0], [0.0, 10.029, 0.0], [0.0, 0.0, 10.042]], "fractional_positions": {"Ga": "0.0088 0.9960 0.0097; 0.5000 0.2617 0.2663; 0.5123 0.4968 0.4986; 0.7586 0.7528 0.0114", "Hf": "0.0051 0.0066 0.5070; 0.9964 0.2390 0.7672; 0.0024 0.5056 0.5133; 0.9907 0.7500 0.2512; 0.2626 0.2454 0.5112; 0.2532 0.7470 0.5062; 0.5001 0.2557 0.7488; 0.4992 0.5006 0.0114; 0.4902 0.7482 0.2674; 0.7320 0.9942 0.7709; 0.7544 0.2441 0.9967; 0.7638 0.2488 0.5013", "Zr": "0.9915 0.2364 0.2533; 0.0054 0.4974 0.0112; 0.9913 0.7616 0.7687; 0.2434 0.0109 0.2614; 0.2405 0.9987 0.7613; 0.2653 0.2422 0.0112; 0.2317 0.4970 0.7568; 0.2627 0.7477 0.0067; 0.5040 0.0030 0.0183; 0.5131 0.0171 0.4984; 0.7444 0.9997 0.2463; 0.7597 0.7505 0.5047", "Nb": "0.2339 0.5039 0.2625; 0.4872 0.7397 0.7486; 0.7449 0.5029 0.2468; 0.7375 0.5149 0.7559", "O": "0.1550 0.1495 0.1479; 0.1063 0.1395 0.3910; 0.1517 0.1352 0.6409; 0.0959 0.1153 0.8927; 0.0810 0.3987 0.1728; 0.1762 0.4015 0.4132; 0.0785 0.3877 0.6581; 0.1590 0.3765 0.9073; 0.1529 0.6349 0.1401; 0.0925 0.6336 0.3839; 0.1482 0.6284 0.6298; 0.0908 0.6230 0.8829; 0.0833 0.8972 0.1507; 0.1623 0.8920 0.4052; 0.0849 0.8910 0.6512; 0.1590 0.8683 0.8933; 0.4106 0.1467 0.1458; 0.3549 0.1116 0.3961; 0.4015 0.1129 0.6419; 0.3471 0.0959 0.9019; 0.3271 0.3966 0.1457; 0.4217 0.3641 0.4045; 0.3341 0.3528 0.6657; 0.4198 0.3473 0.9103; 0.4077 0.6363 0.1246; 0.3350 0.6269 0.3639; 0.4108 0.6149 0.6161; 0.3432 0.6073 0.8802; 0.3403 0.8807 0.1464; 0.4129 0.8582 0.4178; 0.3277 0.8392 0.6713; 0.4222 0.8440 0.9029; 0.6586 0.1163 0.1117; 0.6074 0.1489 0.3697; 0.6519 0.1305 0.6260; 0.5946 0.1267 0.8752; 0.5862 0.3851 0.1550; 0.6840 0.3981 0.3911; 0.5865 0.4005 0.6398; 0.6633 0.3886 0.8872; 0.6572 0.6269 0.1259; 0.5947 0.6297 0.3917; 0.6568 0.6485 0.6495; 0.5792 0.6178 0.8680; 0.5805 0.8922 0.1714; 0.6645 0.8979 0.4116; 0.5724 0.8854 0.6636; 0.6620 0.8784 0.9185; 0.9031 0.1099 0.1169; 0.8558 0.1138 0.3756; 0.9068 0.1406 0.6182; 0.8403 0.1328 0.8596; 0.8298 0.3579 0.1560; 0.9254 0.3536 0.4101; 0.8254 0.3832 0.6538; 0.9110 0.3617 0.9069; 0.9017 0.6022 0.1435; 0.8429 0.6103 0.3800; 0.8972 0.6266 0.6374; 0.8305 0.6260 0.8871; 0.8280 0.8400 0.1593; 0.9149 0.8576 0.4046; 0.8354 0.8750 0.6510; 0.9087 0.8803 0.9067"}}, "notes_on_the_results": {"doubts": ["In r²SCAN, the reversed state of the route by the tetragonal structure relaxed to a structure nearer to the Pbcn phase. It ended 0.33 Å rms from the pure Pbcn phase, with 2 atoms over 0.7 Å from its sites, and 49% of the way to the polar phase.", "On the route with the layers changing roles none of HSE06's inner points lies above the end, so it's given no barrier.", "In LDA the band with the layers changing roles settled on another way than in r²SCAN+rVV10, so its top (28.5 meV per formula unit) isn't counted as this route's barrier.", "The structure found as the free path's top lies no higher than an end of its path in HSE06 (-1.9 meV per formula unit), so it's no top there, and isn't given as a barrier.", "The free path's top lies at -0.17 eV a cell in PET-MAD and 0.17 in r²SCAN+rVV10, where an atom has moved 0.14 Å from the path. So the search is a poor guide here, and it wasn't tested that this saddle still joins the two states."]}, "run_times": ["tighter r²SCAN+rVV10 relaxations of the phases in our DFT code, 13 runs (96 atoms): 76 to 380 s each on 8 vCPUs (AMD EPYC, Intel Xeon).", "one route's r²SCAN+rVV10 relaxations and elastic bands in our DFT code, with starts and steps from PET-MAD, 5 runs (96 atoms): 658 to 1,906 s each on 8 vCPUs (AMD EPYC, Intel Xeon).", "a search for paths with PET-MAD, and its r²SCAN+rVV10 saddles in our DFT code, 2 runs (96 atoms): 861 to 1,033 s each on 16 vCPUs (AMD EPYC, Intel Xeon).", "r²SCAN+rVV10 single points in our DFT code, with a search for lower electronic states and Bader charges (96 atoms): 1,106 s on 16 vCPUs (Intel Xeon).", "the phases, bands and saddle relaxed again in r²SCAN, in our DFT code, with steps from PET-MAD (96 atoms): 1,812 s on 8 vCPUs (AMD EPYC).", "tighter r²SCAN relaxations of the phases in our DFT code (96 atoms): 839 s on 8 vCPUs (Intel Xeon).", "r²SCAN single points in our DFT code, with a search for lower electronic states (96 atoms): 710 s on 16 vCPUs (AMD EPYC 9755).", "the phases, bands and saddle relaxed again in PBEsol, in our DFT code, with steps from PET-MAD (96 atoms): 1,534 s on 8 vCPUs (Intel Xeon).", "tighter PBEsol relaxations of the phases in our DFT code (96 atoms): 378 s on 8 vCPUs (Intel Xeon).", "PBEsol single points in our DFT code, with a search for lower electronic states (96 atoms): 74 s on 16 vCPUs (AMD EPYC).", "the phases, bands and saddle relaxed again in LDA, in our DFT code, with steps from PET-MAD (96 atoms): 1,888 s on 8 vCPUs (AMD EPYC).", "tighter LDA relaxations of the phases in our DFT code (96 atoms): 170 s on 8 vCPUs (AMD EPYC).", "LDA single points in our DFT code, with a search for lower electronic states (96 atoms): 108 s on 16 vCPUs (Intel Xeon).", "HSE06 single points in our DFT code, with a search for lower electronic states (96 atoms): 1,980 s on 16 vCPUs (AMD EPYC).", "r²SCAN+rVV10 single points in our DFT code, with a search for lower electronic states and Berry phases (96 atoms): 2,047 s on 16 vCPUs (Intel Xeon).", "r²SCAN single points in our DFT code, with a search for lower electronic states and Berry phases (96 atoms): 1,226 s on 16 vCPUs (Intel Xeon).", "PBEsol single points in our DFT code, with a search for lower electronic states and Berry phases (96 atoms): 155 s on 16 vCPUs (AMD EPYC).", "LDA single points in our DFT code, with a search for lower electronic states and Berry phases (96 atoms): 200 s on 16 vCPUs (AMD EPYC).", "r²SCAN+rVV10 single points in our DFT code, with a search for lower electronic states, 2 runs (96 atoms): 121 to 125 s each on 16 vCPUs (AMD EPYC, Intel Xeon).", "HSE06 single points in our DFT code, with a search for lower electronic states, 3 runs (96 atoms): 15 to 102 s each on one H100."]}